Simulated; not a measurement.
{"formula": "LaAs2", "space_group": "Cc", "property": "effective masses", "method": {"name": "r²SCAN without spin–orbit coupling or phonons, as the bare bands' conductivity masses, averaged over each edge's carriers at 300 K", "program": "The DFT code and BoltzTraP2 26.3.1", "known_error": "In our tests against HSE06 with spin–orbit coupling, r²SCAN's mean masses were 8% off for the electrons of 12 semiconductors and 13% off for the holes of nine, which were mostly too light."}, "notes": ["A carrier's mass is the harmonic mean over directions.", "The distance to the next band is the least at one k-point, among the states within 0.1 eV of the edge.", "Coordinates of k are in the reciprocal axes of the conventional cell."], "values": {"electron_mass_mₑ": 0.59, "electron_masses_by_direction_mₑ": {"at 11° from the normal to the ab plane": 0.46, "at 11° from a": 0.51, "along b": 1.0}, "electron_density_of_states_mass_mₑ": 0.61, "effective_density_of_conduction_states_at_300_K_per_cm3": 1.2e+19, "conduction_bottom_at": "zone-boundary point k = (0, 1, 0)", "distance_to_the_next_conduction_band_eV": 0.03, "hole_mass_mₑ": 0.97, "hole_masses_by_direction_mₑ": {"at 7° from c": 0.83, "along b": 0.85, "at 7° from the normal to the bc plane": 1.4}, "hole_density_of_states_mass_mₑ": 0.89, "effective_density_of_valence_states_at_300_K_per_cm3": 2.1e+19, "valence_top_at": "Γ", "distance_to_the_next_valence_band_eV": 0.1}, "structure": {"cell": {"a": 12.98, "b": 14.556, "c": 9.154, "beta": 134.81}, "sites": [["La", "4a", 0, 0.0404, 0], ["La", "4a", 0.1048, 0.4584, 0.304], ["La", "4a", 0.1834, 0.2218, 0.6023], ["La", "4a", 0.3898, 0.1974, 0.2068], ["As", "4a", 0.0804, 0.1285, 0.7864], ["As", "4a", 0.2029, 0.3772, 0.0967], ["As", "4a", 0.2926, 0.1274, 0.4275], ["As", "4a", 0.3136, 0.0256, 0.6752], ["As", "4a", 0.3201, 0.3735, 0.9687], ["As", "4a", 0.3947, 0.3725, 0.6937], ["As", "4a", 0.4791, 0.1188, 0.9879], ["As", "4a", 0.4858, 0.2477, 0.6289]], "relaxed_in": "r²SCAN", "starting_structure": "a measured one from the Crystallography Open Database"}, "ground_state": {"method": "r²SCAN", "program": "dft", "energy_above_hull_meV_per_atom": 0, "magnetic_order": "none"}, "notes_on_the_results": {"notes": ["The remaining notes are on the crystal's structure and ground state.", "At its size, the gap in r²SCAN is typically 20 to 40% too narrow, by our tests, and can be under half the real one."]}, "run_times": {"this_property": ["r²SCAN single point with band energies, 6 runs (24 atoms, 48 k-points): from 34 s (bands at 14 k-points) to 13 min (bands at 320 k-points) on 16 vCPUs (AMD EPYC), summing to 28 min.", "BoltzTraP2, band interpolation and Boltzmann transport (24 atoms, 8 bands, 486 irreducible k-points): 16 s on 4 vCPUs (AMD EPYC).", "Together these used 7.4 vCPU-hours."]}}